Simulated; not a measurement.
{"series": "Ions by the loss of O from M(O)H, in the gas", "what_changes": "the central atom, M", "about": "These values are gathered from the members' own records, and the series may have further members that aren't given here. A pair of members is compared in the methods that have both. The methods disagree on it if two put it in opposite orders, each by more than any stated margin, and it's otherwise too close to tell if one is within that margin. Signs are counted likewise. A percentage is null where the mean size is within the margin. Agreement between methods doesn't show that they're right.", "quantities": [{"quantity": "the threshold at 0 K of dissociative attachment, with the electron on what is lost, in eV", "methods_and_checks": ["A threshold is the least energy that an electron has to bring for the parts at rest, with no barrier or resonance calculated, and a negative one means that the step gives out energy. Single points in PySCF, in a triple-zeta basis with diffuse functions (quadruple zeta for CCSD(T)), on ωB97X-D3(BJ) structures, with a shared spin–orbit shift and, unless the value is vertical, zero-point energy. A member may never have been made. Each ion has the lowest form that any start reached. Other isomers weren't searched for, and may lie lower. Thresholds of attachment aren't checked against measurements."], "members": [{"member": "e⁻ + Ti(O)H → TiH + O⁻", "note": "ωB97M-V is 0.43 eV from CCSD(T) for this value, so the main value is unsure. CCSD(T) is unsure, since its triples move it by 0.63 eV for this value.", "ωB97M-V": 5.43, "PBE0-D3(BJ)": 5.38, "r²SCAN-D4": 5.56, "B2GP-PLYP-D3(BJ)": 5.8, "CCSD(T)": 5.86}, {"member": "e⁻ + Zr(O)H → ZrH + O⁻", "note": "ωB97M-V is 0.38 eV from CCSD(T) for this value, so the main value is unsure. The doublet of ZrH lies too close to its quartet to be sure of its spin.", "ωB97M-V": 6.4, "PBE0-D3(BJ)": 6.34, "r²SCAN-D4": 6.38, "B2GP-PLYP-D3(BJ)": 6.78, "CCSD(T)": 6.78}, {"member": "e⁻ + Hf(O)H → HfH + O⁻", "ωB97M-V": 6.14, "PBE0-D3(BJ)": 6.46, "r²SCAN-D4": 6.6, "B2GP-PLYP-D3(BJ)": 6.58, "CCSD(T)": 6.33}, {"member": "e⁻ + V(O)H → VH + O⁻", "note": "ωB97M-V is 0.57 eV from CCSD(T) for this value, so the main value is unsure. CCSD(T) is unsure, since its triples move it by 0.79 eV for this value.", "ωB97M-V": 4.7, "PBE0-D3(BJ)": 4.69, "r²SCAN-D4": 4.97, "B2GP-PLYP-D3(BJ)": 5.17, "CCSD(T)": 5.26}, {"member": "e⁻ + Nb(O)H → NbH + O⁻", "ωB97M-V": 6.02, "PBE0-D3(BJ)": 5.99, "r²SCAN-D4": 6.11, "B2GP-PLYP-D3(BJ)": 6.42, "CCSD(T)": 6.37}, {"member": "e⁻ + Ta(O)H → TaH + O⁻", "note": "The methods disagree on the spin of TaH: the quintet is lower in PBE0-D3(BJ) and r²SCAN-D4, by up to 0.21 eV. The relaxed TaH is taken as the triplet in every method. The spin–orbit shift, which is only rough for a transition metal's ions, is 0.30 eV for this value. Its own record has more doubts.", "ωB97M-V": 6.33, "PBE0-D3(BJ)": 6.74, "r²SCAN-D4": 6.8, "B2GP-PLYP-D3(BJ)": 6.8, "CCSD(T)": 6.6}, {"member": "e⁻ + Mo(O)H → MoH + O⁻", "ωB97M-V": 4.33, "PBE0-D3(BJ)": 4.25, "r²SCAN-D4": 4.43, "B2GP-PLYP-D3(BJ)": 4.69, "CCSD(T)": 4.59}, {"member": "e⁻ + W(O)H → WH + O⁻", "ωB97M-V": 5.63, "PBE0-D3(BJ)": 5.54, "r²SCAN-D4": 5.73, "B2GP-PLYP-D3(BJ)": 6.0, "CCSD(T)": 5.78}, {"member": "e⁻ + Re(O)H → ReH + O⁻", "note": "The methods disagree on the spin of Re(O)H: the quintet is lower in PBE0-D3(BJ) and r²SCAN-D4, by up to 0.09 eV. The relaxed Re(O)H is taken as the triplet in every method. The spin–orbit shift, which is only rough for a transition metal's ions, is 0.37 eV for this value.", "ωB97M-V": 4.73, "PBE0-D3(BJ)": 4.95, "r²SCAN-D4": 5.36, "B2GP-PLYP-D3(BJ)": 5.2, "CCSD(T)": 4.95}, {"member": "e⁻ + Ru(O)H → RuH + O⁻", "note": "ωB97M-V is 0.36 eV from CCSD(T) for this value, so the main value is unsure.", "ωB97M-V": 3.24, "PBE0-D3(BJ)": 3.42, "r²SCAN-D4": 3.86, "B2GP-PLYP-D3(BJ)": 3.73, "CCSD(T)": 3.59}, {"member": "e⁻ + Co(O)H → CoH + O⁻", "note": "ωB97M-V is 0.71 eV from CCSD(T) for this value, so the main value is unsure. In the reference determinant of CCSD(T), CoH is a mixture of spins (⟨S²⟩ is 2.36, against 2.00 for a pure triplet), which makes CCSD(T) and B2GP-PLYP-D3(BJ) less sure. Its own record has more doubts.", "ωB97M-V": 2.18, "PBE0-D3(BJ)": 2.5, "r²SCAN-D4": 2.93, "CCSD(T)": 2.89}, {"member": "e⁻ + Rh(O)H → RhH + O⁻", "note": "ωB97M-V is 0.39 eV from CCSD(T) for this value, so the main value is unsure.", "ωB97M-V": 2.04, "PBE0-D3(BJ)": 2.24, "r²SCAN-D4": 2.67, "B2GP-PLYP-D3(BJ)": 2.6, "CCSD(T)": 2.43}, {"member": "e⁻ + Ir(O)H → IrH + O⁻", "ωB97M-V": 3.01, "PBE0-D3(BJ)": 3.24, "r²SCAN-D4": 3.65, "B2GP-PLYP-D3(BJ)": 3.47, "CCSD(T)": 3.31}, {"member": "e⁻ + Ni(O)H → NiH + O⁻", "note": "The methods disagree on the spin of Ni(O)H: the doublet is lower in r²SCAN-D4, by up to 0.20 eV. The relaxed Ni(O)H is taken as the quartet in every method. In the reference determinant of B2GP-PLYP-D3(BJ), NiH is a mixture of spins (⟨S²⟩ is 1.41, against 0.75 for a pure doublet), which makes B2GP-PLYP-D3(BJ) less sure.", "ωB97M-V": 1.38, "PBE0-D3(BJ)": 1.63, "r²SCAN-D4": 2.05, "B2GP-PLYP-D3(BJ)": 1.75, "CCSD(T)": 1.6}, {"member": "e⁻ + B(O)H → BH + O⁻", "ωB97M-V": 8.1, "PBE0-D3(BJ)": 8.24, "r²SCAN-D4": 8.36, "B2GP-PLYP-D3(BJ)": 8.26, "CCSD(T)": 8.05}, {"member": "e⁻ + Al(O)H → AlH + O⁻", "ωB97M-V": 3.62, "PBE0-D3(BJ)": 3.66, "r²SCAN-D4": 3.93, "B2GP-PLYP-D3(BJ)": 3.89, "CCSD(T)": 3.82}, {"member": "e⁻ + Ga(O)H → GaH + O⁻", "ωB97M-V": 2.69, "PBE0-D3(BJ)": 2.83, "r²SCAN-D4": 3.07, "B2GP-PLYP-D3(BJ)": 3.07, "CCSD(T)": 3.02}, {"member": "e⁻ + In(O)H → InH + O⁻", "ωB97M-V": 1.77, "PBE0-D3(BJ)": 1.88, "r²SCAN-D4": 2.1, "B2GP-PLYP-D3(BJ)": 2.06, "CCSD(T)": 2.02}, {"member": "e⁻ + HCO → CH + O⁻", "ωB97M-V": 6.82, "PBE0-D3(BJ)": 7.01, "r²SCAN-D4": 7.03, "B2GP-PLYP-D3(BJ)": 6.87, "CCSD(T)": 6.77}, {"member": "e⁻ + Si(O)H → SiH + O⁻", "ωB97M-V": 4.5, "PBE0-D3(BJ)": 4.53, "r²SCAN-D4": 4.74, "B2GP-PLYP-D3(BJ)": 4.64, "CCSD(T)": 4.57}, {"member": "e⁻ + Ge(O)H → GeH + O⁻", "ωB97M-V": 2.95, "PBE0-D3(BJ)": 3.1, "r²SCAN-D4": 3.31, "B2GP-PLYP-D3(BJ)": 3.09, "CCSD(T)": 3.18}, {"member": "e⁻ + Sn(O)H → SnH + O⁻", "ωB97M-V": 2.05, "PBE0-D3(BJ)": 2.19, "r²SCAN-D4": 2.35, "B2GP-PLYP-D3(BJ)": 2.04, "CCSD(T)": 2.16}, {"member": "e⁻ + HNO → NH + O⁻", "ωB97M-V": 3.62, "PBE0-D3(BJ)": 3.55, "r²SCAN-D4": 3.43, "B2GP-PLYP-D3(BJ)": 3.48, "CCSD(T)": 3.63}, {"member": "e⁻ + P(O)H → PH + O⁻", "ωB97M-V": 4.47, "PBE0-D3(BJ)": 4.21, "r²SCAN-D4": 4.18, "B2GP-PLYP-D3(BJ)": 4.36, "CCSD(T)": 4.4}, {"member": "e⁻ + As(O)H → AsH + O⁻", "ωB97M-V": 3.09, "PBE0-D3(BJ)": 3.04, "r²SCAN-D4": 3.08, "B2GP-PLYP-D3(BJ)": 3.23, "CCSD(T)": 3.26}, {"member": "e⁻ + S(O)H → SH + O⁻", "ωB97M-V": 2.76, "PBE0-D3(BJ)": 2.88, "r²SCAN-D4": 2.89, "B2GP-PLYP-D3(BJ)": 2.71, "CCSD(T)": 2.71}]}, {"quantity": "the threshold at 0 K of dissociative ionisation, in eV", "methods_and_checks": ["A threshold is the least energy that an electron has to bring for the parts at rest, with no barrier or resonance calculated, and a negative one means that the step gives out energy. Single points in PySCF, in a triple-zeta basis with diffuse functions (quadruple zeta for CCSD(T)), on ωB97X-D3(BJ) structures, with a shared spin–orbit shift and, unless the value is vertical, zero-point energy. A member may never have been made. Each ion has the lowest form that any start reached. Other isomers weren't searched for, and may lie lower. The check that follows covers only the members that are marked as within it. On 16 measured thresholds of dissociative ionisation (of halomethanes, three hydrides and three carbonyls), ωB97M-V is off by a mean of 0.25 eV (2.1%), which passes the limit of 3% that was set beforehand, as do its trends."], "members": [{"member": "e⁻ + Ti(O)H → TiH⁺ + O + 2 e⁻", "note": "ωB97M-V is 0.42 eV from CCSD(T) for this value, so the main value is unsure. CCSD(T) is unsure, since its triples move it by 0.85 eV for this value.", "ωB97M-V": 13.4, "PBE0-D3(BJ)": 13.45, "r²SCAN-D4": 13.89, "B2GP-PLYP-D3(BJ)": 13.7, "CCSD(T)": 13.82}, {"member": "e⁻ + Zr(O)H → ZrH⁺ + O + 2 e⁻", "note": "ωB97M-V is 0.44 eV from CCSD(T) for this value, so the main value is unsure. CCSD(T) is unsure, since its triples move it by 0.67 eV for this value.", "ωB97M-V": 14.29, "PBE0-D3(BJ)": 14.36, "r²SCAN-D4": 14.68, "B2GP-PLYP-D3(BJ)": 14.67, "CCSD(T)": 14.73}, {"member": "e⁻ + Hf(O)H → HfH⁺ + O + 2 e⁻", "note": "In ωB97M-V, HfH⁺ is a mixture of spins (⟨S²⟩ is 0.50, against 0.00 for a pure singlet), and no energy is corrected for that.", "ωB97M-V": 14.38, "PBE0-D3(BJ)": 14.57, "r²SCAN-D4": 14.87, "B2GP-PLYP-D3(BJ)": 14.7, "CCSD(T)": 14.58}, {"member": "e⁻ + V(O)H → VH⁺ + O + 2 e⁻", "note": "ωB97M-V is 0.51 eV from CCSD(T) for this value, so the main value is unsure. CCSD(T) is unsure, since its triples move it by 1.02 eV for this value.", "ωB97M-V": 13.1, "PBE0-D3(BJ)": 13.19, "r²SCAN-D4": 13.71, "B2GP-PLYP-D3(BJ)": 13.44, "CCSD(T)": 13.61}, {"member": "e⁻ + Nb(O)H → NbH⁺ + O + 2 e⁻", "note": "ωB97M-V is 0.39 eV from CCSD(T) for this value, so the main value is unsure. CCSD(T) is unsure, since its triples move it by 0.75 eV for this value.", "ωB97M-V": 14.41, "PBE0-D3(BJ)": 14.5, "r²SCAN-D4": 14.86, "B2GP-PLYP-D3(BJ)": 14.78, "CCSD(T)": 14.81}, {"member": "e⁻ + Ta(O)H → TaH⁺ + O + 2 e⁻", "note": "CCSD(T) is unsure, since its triples move it by 0.64 eV for this value. The singlet of Ta(O)H lies too close to its triplet to be sure of its spin.", "ωB97M-V": 15.13, "PBE0-D3(BJ)": 15.2, "r²SCAN-D4": 15.5, "B2GP-PLYP-D3(BJ)": 15.4, "CCSD(T)": 15.31}, {"member": "e⁻ + Mo(O)H → MoH⁺ + O + 2 e⁻", "note": "CCSD(T) is unsure, since its triples move it by 0.76 eV for this value.", "ωB97M-V": 13.28, "PBE0-D3(BJ)": 13.33, "r²SCAN-D4": 13.84, "B2GP-PLYP-D3(BJ)": 13.63, "CCSD(T)": 13.63}, {"member": "e⁻ + W(O)H → WH⁺ + O + 2 e⁻", "note": "CCSD(T) is unsure, since its triples move it by 0.65 eV for this value.", "ωB97M-V": 15.02, "PBE0-D3(BJ)": 15.03, "r²SCAN-D4": 15.43, "B2GP-PLYP-D3(BJ)": 15.27, "CCSD(T)": 15.16}, {"member": "e⁻ + Re(O)H → ReH⁺ + O + 2 e⁻", "note": "The methods disagree on the spin of Re(O)H: the quintet is lower in PBE0-D3(BJ) and r²SCAN-D4, by up to 0.09 eV. The relaxed Re(O)H is taken as the triplet in every method. CCSD(T) is unsure, since its triples move it by 0.84 eV for this value. Its own record has more doubts.", "ωB97M-V": 13.8, "PBE0-D3(BJ)": 13.59, "r²SCAN-D4": 14.05, "B2GP-PLYP-D3(BJ)": 14.03, "CCSD(T)": 13.72}, {"member": "e⁻ + Ru(O)H → RuH⁺ + O + 2 e⁻", "note": "The methods disagree on the spin of RuH⁺: the triplet is lower in ωB97M-V, by up to 0.20 eV. The relaxed RuH⁺ is taken as the quintet in every method. CCSD(T) is unsure, since its triples move it by 0.83 eV for this value.", "ωB97M-V": 12.93, "PBE0-D3(BJ)": 13.06, "r²SCAN-D4": 13.68, "B2GP-PLYP-D3(BJ)": 13.3, "CCSD(T)": 13.14}, {"member": "e⁻ + Co(O)H → CoH⁺ + O + 2 e⁻", "note": "ωB97M-V is 0.46 eV from CCSD(T) for this value, so the main value is unsure. CCSD(T) is unsure, since its triples move it by 0.78 eV for this value.", "ωB97M-V": 11.72, "PBE0-D3(BJ)": 11.82, "r²SCAN-D4": 12.61, "B2GP-PLYP-D3(BJ)": 12.13, "CCSD(T)": 12.19}, {"member": "e⁻ + Rh(O)H → RhH⁺ + O + 2 e⁻", "note": "ωB97M-V is 0.44 eV from CCSD(T) for this value, so the main value is unsure. CCSD(T) is unsure, since its triples move it by 0.79 eV for this value.", "ωB97M-V": 11.77, "PBE0-D3(BJ)": 12.15, "r²SCAN-D4": 12.85, "B2GP-PLYP-D3(BJ)": 12.45, "CCSD(T)": 12.22}, {"member": "e⁻ + Ir(O)H → IrH⁺ + O + 2 e⁻", "note": "CCSD(T) is unsure, since its triples move it by 0.78 eV for this value.", "ωB97M-V": 13.3, "PBE0-D3(BJ)": 13.42, "r²SCAN-D4": 13.97, "B2GP-PLYP-D3(BJ)": 13.67, "CCSD(T)": 13.44}, {"member": "e⁻ + Ni(O)H → NiH⁺ + O + 2 e⁻", "note": "The methods disagree on the spin of Ni(O)H: the doublet is lower in r²SCAN-D4, by up to 0.20 eV. The relaxed Ni(O)H is taken as the quartet in every method.", "ωB97M-V": 11.43, "PBE0-D3(BJ)": 11.49, "r²SCAN-D4": 12.07, "B2GP-PLYP-D3(BJ)": 11.26, "CCSD(T)": 11.58}, {"member": "e⁻ + B(O)H → BH⁺ + O + 2 e⁻", "ωB97M-V": 19.31, "PBE0-D3(BJ)": 19.14, "r²SCAN-D4": 19.21, "B2GP-PLYP-D3(BJ)": 19.15, "CCSD(T)": 19.22}, {"member": "e⁻ + Al(O)H → AlH⁺ + O + 2 e⁻", "ωB97M-V": 13.29, "PBE0-D3(BJ)": 13.15, "r²SCAN-D4": 13.43, "B2GP-PLYP-D3(BJ)": 13.37, "CCSD(T)": 13.5}, {"member": "e⁻ + Ga(O)H → GaH⁺ + O + 2 e⁻", "ωB97M-V": 12.61, "PBE0-D3(BJ)": 12.56, "r²SCAN-D4": 12.9, "B2GP-PLYP-D3(BJ)": 12.8, "CCSD(T)": 12.91}, {"member": "e⁻ + In(O)H → InH⁺ + O + 2 e⁻", "ωB97M-V": 11.26, "PBE0-D3(BJ)": 11.16, "r²SCAN-D4": 11.46, "B2GP-PLYP-D3(BJ)": 11.38, "CCSD(T)": 11.45}, {"member": "e⁻ + HCO → CH⁺ + O + 2 e⁻", "ωB97M-V": 18.95, "PBE0-D3(BJ)": 19.36, "r²SCAN-D4": 19.47, "B2GP-PLYP-D3(BJ)": 19.03, "CCSD(T)": 18.76}, {"member": "e⁻ + Si(O)H → SiH⁺ + O + 2 e⁻", "ωB97M-V": 13.7, "PBE0-D3(BJ)": 13.98, "r²SCAN-D4": 14.43, "B2GP-PLYP-D3(BJ)": 13.88, "CCSD(T)": 13.88}, {"member": "e⁻ + Ge(O)H → GeH⁺ + O + 2 e⁻", "ωB97M-V": 12.11, "PBE0-D3(BJ)": 12.31, "r²SCAN-D4": 12.79, "B2GP-PLYP-D3(BJ)": 12.19, "CCSD(T)": 12.34}, {"member": "e⁻ + Sn(O)H → SnH⁺ + O + 2 e⁻", "ωB97M-V": 10.8, "PBE0-D3(BJ)": 10.91, "r²SCAN-D4": 11.31, "B2GP-PLYP-D3(BJ)": 10.68, "CCSD(T)": 10.86}, {"member": "e⁻ + HNO → NH⁺ + O + 2 e⁻", "note": "The methods disagree on the spin of NH⁺: the quartet is lower in PBE0-D3(BJ) and r²SCAN-D4, by up to 0.21 eV. The relaxed NH⁺ is taken as the doublet in every method. In the reference determinant of CCSD(T), NH⁺ is a mixture of spins (⟨S²⟩ is 1.07, against 0.75 for a pure doublet), which makes CCSD(T) less sure.", "ωB97M-V": 18.54, "PBE0-D3(BJ)": 18.62, "r²SCAN-D4": 18.55, "B2GP-PLYP-D3(BJ)": 18.38, "CCSD(T)": 18.51}, {"member": "e⁻ + P(O)H → PH⁺ + O + 2 e⁻", "ωB97M-V": 15.9, "PBE0-D3(BJ)": 15.82, "r²SCAN-D4": 16.06, "B2GP-PLYP-D3(BJ)": 15.79, "CCSD(T)": 15.93}, {"member": "e⁻ + As(O)H → AsH⁺ + O + 2 e⁻", "ωB97M-V": 13.99, "PBE0-D3(BJ)": 14.04, "r²SCAN-D4": 14.36, "B2GP-PLYP-D3(BJ)": 14.09, "CCSD(T)": 14.2}, {"member": "e⁻ + S(O)H → SH⁺ + O + 2 e⁻", "ωB97M-V": 14.62, "PBE0-D3(BJ)": 14.6, "r²SCAN-D4": 14.75, "B2GP-PLYP-D3(BJ)": 14.38, "CCSD(T)": 14.45}], "agreement": {"margin": 0.05, "all methods": {"on_each_member's_sign": {"agree": 26, "disagree": 0}, "on_each_pair's_order": {"agree": 302, "disagree": 17, "too_close_to_tell": 6}}, "PBE0-D3(BJ) against ωB97M-V": {"on_each_member's_sign": {"agree": 26, "disagree": 0}, "on_each_pair's_order": {"agree": 315, "disagree": 2, "too_close_to_tell": 8}, "mean_difference": 0.0681, "mean_absolute_difference_as_percent_of_the_mean_size": 0.9, "mean_absolute_difference_in_changes_between_members_as_percent_of_their_mean_size": 6.9}, "r²SCAN-D4 against ωB97M-V": {"on_each_member's_sign": {"agree": 26, "disagree": 0}, "on_each_pair's_order": {"agree": 308, "disagree": 9, "too_close_to_tell": 8}, "mean_difference": 0.45, "mean_absolute_difference_as_percent_of_the_mean_size": 3.3, "mean_absolute_difference_in_changes_between_members_as_percent_of_their_mean_size": 13.0}, "B2GP-PLYP-D3(BJ) against ωB97M-V": {"on_each_member's_sign": {"agree": 26, "disagree": 0}, "on_each_pair's_order": {"agree": 312, "disagree": 6, "too_close_to_tell": 7}, "mean_difference": 0.173, "mean_absolute_difference_as_percent_of_the_mean_size": 1.8, "mean_absolute_difference_in_changes_between_members_as_percent_of_their_mean_size": 10.7}, "CCSD(T) against ωB97M-V": {"on_each_member's_sign": {"agree": 26, "disagree": 0}, "on_each_pair's_order": {"agree": 311, "disagree": 8, "too_close_to_tell": 6}, "mean_difference": 0.189, "mean_absolute_difference_as_percent_of_the_mean_size": 1.7, "mean_absolute_difference_in_changes_between_members_as_percent_of_their_mean_size": 9.4}}}, {"quantity": "the threshold at 0 K of dissociative attachment, with the electron on what remains, in eV", "methods_and_checks": ["A threshold is the least energy that an electron has to bring for the parts at rest, with no barrier or resonance calculated, and a negative one means that the step gives out energy. Single points in PySCF, in a triple-zeta basis with diffuse functions (quadruple zeta for CCSD(T)), on ωB97X-D3(BJ) structures, with a shared spin–orbit shift and, unless the value is vertical, zero-point energy. A member may never have been made. Each ion has the lowest form that any start reached. Other isomers weren't searched for, and may lie lower. Thresholds of attachment aren't checked against measurements."], "members": [{"member": "e⁻ + Ti(O)H → TiH⁻ + O", "note": "CCSD(T) is unsure, since its triples move it by 0.69 eV for this value.", "ωB97M-V": 6.23, "PBE0-D3(BJ)": 6.18, "r²SCAN-D4": 6.5, "B2GP-PLYP-D3(BJ)": 6.54, "CCSD(T)": 6.43}, {"member": "e⁻ + Zr(O)H → ZrH⁻ + O", "note": "In the reference determinant of B2GP-PLYP-D3(BJ), ZrH⁻ is a mixture of spins (⟨S²⟩ is 2.27, against 2.00 for a pure triplet), which makes B2GP-PLYP-D3(BJ) less sure.", "ωB97M-V": 7.11, "PBE0-D3(BJ)": 7.09, "r²SCAN-D4": 7.27, "B2GP-PLYP-D3(BJ)": 7.47, "CCSD(T)": 7.23}, {"member": "e⁻ + Hf(O)H → HfH⁻ + O", "ωB97M-V": 7.39, "PBE0-D3(BJ)": 7.37, "r²SCAN-D4": 7.58, "B2GP-PLYP-D3(BJ)": 7.72, "CCSD(T)": 7.42}, {"member": "e⁻ + V(O)H → VH⁻ + O", "note": "ωB97M-V is 0.37 eV from CCSD(T) for this value, so the main value is unsure. CCSD(T) is unsure, since its triples move it by 0.84 eV for this value.", "ωB97M-V": 5.6, "PBE0-D3(BJ)": 5.61, "r²SCAN-D4": 6.02, "B2GP-PLYP-D3(BJ)": 6.02, "CCSD(T)": 5.96}, {"member": "e⁻ + Nb(O)H → NbH⁻ + O", "note": "The methods disagree on the spin of NbH⁻: the sextet is lower in PBE0-D3(BJ) and r²SCAN-D4, by up to 0.25 eV. The relaxed NbH⁻ is taken as the quartet in every method. In the reference determinant of B2GP-PLYP-D3(BJ), NbH⁻ is a mixture of spins (⟨S²⟩ is 4.09, against 3.75 for a pure quartet), which makes B2GP-PLYP-D3(BJ) less sure.", "ωB97M-V": 6.77, "PBE0-D3(BJ)": 6.83, "r²SCAN-D4": 7.07, "B2GP-PLYP-D3(BJ)": 7.18, "CCSD(T)": 6.92}, {"member": "e⁻ + Ta(O)H → TaH⁻ + O", "note": "The singlet of Ta(O)H lies too close to its triplet to be sure of its spin.", "ωB97M-V": 7.1, "PBE0-D3(BJ)": 7.22, "r²SCAN-D4": 7.52, "B2GP-PLYP-D3(BJ)": 7.52, "CCSD(T)": 7.2}, {"member": "e⁻ + Mo(O)H → MoH⁻ + O", "note": "The methods disagree on the spin of MoH⁻: the septet is lower in PBE0-D3(BJ) and r²SCAN-D4, by up to 0.05 eV. The relaxed MoH⁻ is taken as the quintet in every method. In the reference determinant of CCSD(T), MoH⁻ is a mixture of spins (⟨S²⟩ is 6.57, against 6.00 for a pure quintet), which makes CCSD(T) and B2GP-PLYP-D3(BJ) less sure.", "ωB97M-V": 5.27, "PBE0-D3(BJ)": 5.26, "r²SCAN-D4": 5.56, "B2GP-PLYP-D3(BJ)": 5.66, "CCSD(T)": 5.41}, {"member": "e⁻ + W(O)H → WH⁻ + O", "note": "In the reference determinant of B2GP-PLYP-D3(BJ), WH⁻ is a mixture of spins (⟨S²⟩ is 6.48, against 6.00 for a pure quintet), which makes B2GP-PLYP-D3(BJ) less sure.", "ωB97M-V": 6.12, "PBE0-D3(BJ)": 6.17, "r²SCAN-D4": 6.47, "B2GP-PLYP-D3(BJ)": 6.53, "CCSD(T)": 6.16}, {"member": "e⁻ + Re(O)H → ReH⁻ + O", "note": "The methods disagree on the spin of Re(O)H: the quintet is lower in PBE0-D3(BJ) and r²SCAN-D4, by up to 0.09 eV. The relaxed Re(O)H is taken as the triplet in every method. CCSD(T) is unsure, since its triples move it by 0.62 eV for this value. Its own record has more doubts.", "ωB97M-V": 5.45, "PBE0-D3(BJ)": 5.52, "r²SCAN-D4": 6.0, "B2GP-PLYP-D3(BJ)": 5.89, "CCSD(T)": 5.5}, {"member": "e⁻ + Ru(O)H → RuH⁻ + O", "note": "In ωB97M-V, RuH⁻ is a mixture of spins (⟨S²⟩ is 2.32, against 2.00 for a pure triplet), and no energy is corrected for that.", "ωB97M-V": 4.04, "PBE0-D3(BJ)": 4.19, "r²SCAN-D4": 4.64, "B2GP-PLYP-D3(BJ)": 4.6, "CCSD(T)": 4.25}, {"member": "e⁻ + Co(O)H → CoH⁻ + O", "note": "The methods disagree on the spin of CoH⁻: the doublet is lower in B2GP-PLYP-D3(BJ), by up to 0.23 eV. The relaxed CoH⁻ is taken as the quartet in every method. ωB97M-V is 0.49 eV from CCSD(T) for this value, so the main value is unsure.", "ωB97M-V": 3.15, "PBE0-D3(BJ)": 3.23, "r²SCAN-D4": 3.67, "B2GP-PLYP-D3(BJ)": 3.93, "CCSD(T)": 3.64}, {"member": "e⁻ + Rh(O)H → RhH⁻ + O", "note": "In the reference determinant of CCSD(T), RhH⁻ is a mixture of spins (⟨S²⟩ is 1.13, against 0.75 for a pure doublet), which makes CCSD(T) and B2GP-PLYP-D3(BJ) less sure.", "ωB97M-V": 2.73, "PBE0-D3(BJ)": 2.81, "B2GP-PLYP-D3(BJ)": 3.36, "CCSD(T)": 2.88}, {"member": "e⁻ + Ir(O)H → IrH⁻ + O", "note": "In the reference determinant of B2GP-PLYP-D3(BJ), IrH⁻ is a mixture of spins (⟨S²⟩ is 1.06, against 0.75 for a pure doublet), which makes B2GP-PLYP-D3(BJ) less sure.", "ωB97M-V": 3.35, "PBE0-D3(BJ)": 3.42, "r²SCAN-D4": 3.84, "B2GP-PLYP-D3(BJ)": 3.67, "CCSD(T)": 3.29}, {"member": "e⁻ + Ni(O)H → NiH⁻ + O", "note": "The methods disagree on the spin of Ni(O)H: the doublet is lower in r²SCAN-D4, by up to 0.20 eV. The relaxed Ni(O)H is taken as the quartet in every method. The methods disagree on the spin of NiH⁻: the singlet is lower in B2GP-PLYP-D3(BJ), by up to 0.58 eV. The relaxed NiH⁻ is taken as the triplet in every method.", "ωB97M-V": 2.51, "PBE0-D3(BJ)": 2.53, "r²SCAN-D4": 2.93, "B2GP-PLYP-D3(BJ)": 2.74, "CCSD(T)": 2.56}, {"member": "e⁻ + B(O)H → BH⁻ + O", "ωB97M-V": 9.44, "PBE0-D3(BJ)": 9.22, "r²SCAN-D4": 9.32, "B2GP-PLYP-D3(BJ)": 9.49, "CCSD(T)": 9.34}, {"member": "e⁻ + Al(O)H → AlH⁻ + O", "ωB97M-V": 5.04, "PBE0-D3(BJ)": 4.7, "r²SCAN-D4": 5.0, "B2GP-PLYP-D3(BJ)": 5.15, "CCSD(T)": 5.01}, {"member": "e⁻ + Ga(O)H → GaH⁻ + O", "ωB97M-V": 4.11, "PBE0-D3(BJ)": 3.99, "r²SCAN-D4": 4.26, "B2GP-PLYP-D3(BJ)": 4.38, "CCSD(T)": 4.3}, {"member": "e⁻ + In(O)H → InH⁻ + O", "ωB97M-V": 2.98, "PBE0-D3(BJ)": 2.87, "r²SCAN-D4": 3.13, "B2GP-PLYP-D3(BJ)": 3.19, "CCSD(T)": 3.12}, {"member": "e⁻ + HCO → CH⁻ + O", "ωB97M-V": 7.05, "PBE0-D3(BJ)": 6.99, "r²SCAN-D4": 6.99, "B2GP-PLYP-D3(BJ)": 7.06, "CCSD(T)": 6.97}, {"member": "e⁻ + Si(O)H → SiH⁻ + O", "ωB97M-V": 4.84, "PBE0-D3(BJ)": 4.55, "r²SCAN-D4": 4.77, "B2GP-PLYP-D3(BJ)": 4.87, "CCSD(T)": 4.72}, {"member": "e⁻ + Ge(O)H → GeH⁻ + O", "ωB97M-V": 3.36, "r²SCAN-D4": 3.45, "B2GP-PLYP-D3(BJ)": 3.38, "CCSD(T)": 3.41}, {"member": "e⁻ + Sn(O)H → SnH⁻ + O", "ωB97M-V": 2.44, "PBE0-D3(BJ)": 2.35, "r²SCAN-D4": 2.53, "B2GP-PLYP-D3(BJ)": 2.34, "CCSD(T)": 2.38}, {"member": "e⁻ + HNO → NH⁻ + O", "ωB97M-V": 4.78, "PBE0-D3(BJ)": 4.69, "r²SCAN-D4": 4.62, "B2GP-PLYP-D3(BJ)": 4.62, "CCSD(T)": 4.72}, {"member": "e⁻ + P(O)H → PH⁻ + O", "ωB97M-V": 4.91, "PBE0-D3(BJ)": 4.62, "r²SCAN-D4": 4.69, "B2GP-PLYP-D3(BJ)": 4.83, "CCSD(T)": 4.83}, {"member": "e⁻ + As(O)H → AsH⁻ + O", "ωB97M-V": 3.51, "PBE0-D3(BJ)": 3.38, "r²SCAN-D4": 3.51, "B2GP-PLYP-D3(BJ)": 3.64, "CCSD(T)": 3.63}, {"member": "e⁻ + S(O)H → SH⁻ + O", "ωB97M-V": 1.97, "PBE0-D3(BJ)": 2.05, "r²SCAN-D4": 2.17, "B2GP-PLYP-D3(BJ)": 1.91, "CCSD(T)": 1.85}]}]}